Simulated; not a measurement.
{"subject": "A step of wet etching: the Si–N bond of SiF₃–NHSiH₃, attacked in water by H₃O⁺ (hydrolysis), with 2 further water molecules", "context": "The cluster is a free molecule that stands for one site of silicon nitride, with no lattice to hold it. The etchant is met in acid baths. Clusters and etchants are crossed systematically, so this needn't be a workable etch, and one step's rate isn't a film's etch rate.", "cluster_smiles": "F[Si:1](F)(F)[NH:2][SiH3]", "etchant_smiles": "[OH3+:3]", "numbered_atoms": "1 is the centre, 2 leaves it, and 3 or an atom like it attacks. Protons on N, O, S and halogens are free to move, so the names are of the starting forms.", "total_charge": 1, "method": {"search": "A learned potential (OrbMol-v2), with a correction for the solvent that we fitted to DFT, searched at random for the complexes, intermediates and saddles, with protons passing directly or by way of the other molecules. It kept only paths on which the named etchant breaks the named bond, though a water may bind the centre too, and which leave the cluster's other bonds whole. So an attack by another of the molecules, on another bond or on a capping group may be faster. Most of that search ran on a quicker network that we taught to copy the potential, which then refined the lowest. All structures are closed shells, so no path by way of radicals, or of the solid's own electrons and holes, was searched.", "structures_and_vibrations": "B3LYP-D4 in PySCF, in a C-PCM continuum of water with SMD's radii (but at least 2 Å for metals), then converged the lowest candidates, followed each saddle downhill to both its ends by relaxations in short steps, and gave the vibrations, by differences of its forces. Its basis is def2-SVP on H to F, and def2-TZVP on heavier atoms without the main groups' f functions, with diffuse functions on N, chalcogens and halogens. Every structure, vibration and energy here is from DFT or beyond. ", "energies": "Final energies are single points by PySCF, in the def2-TZVPD basis with density fitting, in SMD's continuum of water at 25 °C, with SMD18's radii for Br and I and at least 2 Å for each metal. Elements past Kr have def2's scalar-relativistic core potentials, and there is no other relativity, no spin–orbit coupling and no counterpoise correction. The second continuum is C-PCM, with 1.2 times the van der Waals radii (1.32 Å for H, and at least 2.4 Å for metals) and no surface tensions. The values in a vacuum are on the same structures. There most ions with two or more negative charges don't bind their last electrons, which only the basis holds in. CCSD(T) is a composite estimate of its basis limit in a vacuum, with ωB97M-V's solvation energy added: Hartree–Fock in quadruple zeta, MP2's correlation extrapolated from triple and quadruple zeta (both by PySCF), and Psi4's DLPNO-CCSD(T) less its local MP2 in triple zeta, with its normal cut-offs, but for a tight one on pairs and looser ones on triples. The bases are jun-cc-pV(n+d)Z for H, B to F and Al to Cl, cc-pwCVnZ for the d block, and aug-cc-pwCVnZ less its highest diffuse shell for the heavier p block, with core potentials from Cu on. The d block's outer cores and the heavier p block's d shells are correlated, and other cores are frozen. On 14 small reactions of ours, the local approximation was 0.014 eV (0.6% of their mean size) from canonical CCSD(T) on average, and at most 0.04 eV (3%), and bound every complex a little too weakly.", "charges_and_bond_orders": "Charges, Wiberg's bond orders (both in intrinsic atomic orbitals) and frontier levels are ωB97M-V's in SMD. Atoms are numbered by their lines in that point's own structure, and angles are in degrees.", "free_energies": "A free energy adds to each method's energy the zero-point and thermal terms of a rigid rotor and harmonic oscillator, with Grimme's free-rotor entropy for soft modes, at 1 mol/L. Each state is the lowest arrangement that was found for it, with no symmetry number or entropy of conformers, so values are for one bond. Changes of conformer and of hydrogen bonds, the moves of protons away from an intermediate's centre or within the reactants' and products' complexes, and a metal's uptake of water are all taken to be fast.", "barriers_and_rates": "The barrier is the largest rise in free energy along the path, from the separate reactants, their complex, or any intermediate that is reached before that rise's top. B3LYP-D4, with estimated thermal terms, judges which minima off the path are so reached. But where such a minimum seemed deep enough to raise the barrier, and its way in lay within about 30 kJ/mol of that top, ωB97M-V at 25 °C settles it for all methods. Every method's barrier is along the path that is lowest by ωB97M-V, which needn't be its own lowest. Rates are Eyring's, with no tunnelling or recrossing. The continuum is that of pure water at 25 °C at every temperature, which is a rough stand-in for a hot or concentrated bath, and its own entropy is counted in the energy. Bringing molecules together costs a gas's entropy here, so a barrier from the separate reactants probably grows too fast with temperature, by roughly 15 kJ/mol in 100 K, and these rates give no reliable activation energy."}, "known_errors": "These calculations missed their check against measurements, in every method. On 31 measured rates of molecules in water, ωB97M-V's barriers are 13 kJ/mol (17%) off on average, which is over a hundredfold in rate. It orders 49 of 53 clearly different pairs of molecules' rates rightly, but its differences are about as far off as the measured ones are large. Against 19 etch rates of Si, Ge and their compounds, each taken as one site's barrier, it's 27 kJ/mol (30%) off, and orders only 16 of 21 clear pairs rightly, so it doesn't predict selectivities. Its 22 activation energies are 30 kJ/mol (51%) too low on average. No molecule tested an oxidation, fluoride's attack on Si, or any bond of Si or Ge but Si–O, and nothing tested HfO₂, ZrO₂, a low-k film or any III–V compound but AlN. For Si–N bonds, ωB97M-V's barriers are 38 kJ/mol (40%) too low on average against six etch rates of silicon nitride, and they wrongly make it faster than silica in dilute HF. Water's own path also runs in such a bath, so a barrier above water's doesn't mean that this etchant slows the step. In our own tests, three new searches in place of the one, with an earlier and less thorough way of following them up, moved 102 barriers by 4 kJ/mol (6%) on average, 13 of them by over 10, and by at most 26. Converging and vibrating the structures again in a triple-zeta basis on every atom moved 21 smaller cases' barriers by 1.2 kJ/mol (1.4%) on average, and by at most 4. The forces leave out the grid's response. Adding it, on a finer grid, moved 34 structures' free energies by 0.3 kJ/mol on average (0.4% of a typical barrier), and by at most 3.", "separate_reactants": {"about": "The zero of every level is the cluster alone at 1 mol/L, and the etchant together with its waters at 1 mol/L, each in the continuum.", "cluster": {"centre": "Si2", "centre's_charge": 2.09, "centre's_neighbours": [{"atoms": "Si2–N5", "group": "NH(Si), which leaves", "length_ang": 1.665, "bond_order": 0.86, "charge": -1.22, "hydrogen_bonds_accepted": 0}, {"atoms": "Si2–F1", "group": "F", "length_ang": 1.595, "bond_order": 0.65, "charge": -0.57, "hydrogen_bonds_accepted": 0, "angle_from_the_leaving_atom": 115}, {"atoms": "Si2–F3", "group": "F", "length_ang": 1.59, "bond_order": 0.65, "charge": -0.57, "hydrogen_bonds_accepted": 0, "angle_from_the_leaving_atom": 111}, {"atoms": "Si2–F4", "group": "F", "length_ang": 1.592, "bond_order": 0.65, "charge": -0.57, "hydrogen_bonds_accepted": 0, "angle_from_the_leaving_atom": 113}], "highest_filled_eV": -10.574, "lowest_empty_eV": 0.729, "imaginary_modes_counted_as_real_per_cm": ["52i"]}, "etchant_with_its_waters": {"molecules": "H₃O⁺ + 2 H₂O", "highest_filled_eV": -12.399}}, "mechanism": "associative: the centre takes a new group, and the bond breaks afterwards", "lowest_path_found": [{"point": "the reactants' complex", "molecules": "Si₂H₄NF₃ + H₃O⁺ + 2 H₂O", "free_energy_at_25_C_kJ_per_mol": {"ωB97M-V": 34.2, "PBE0-D3(BJ)": 31.1, "r²SCAN-D4": 32.6, "LC-ωPBE-D3(BJ)": 33.8, "CCSD(T)": 36.4, "ωB97M-V in C-PCM": 40.7}, "energy_without_thermal_terms_by_ωB97M-V_kJ_per_mol": -17.2, "centre": "Si2", "centre's_charge": 2.08, "centre's_neighbours": [{"atoms": "Si2–N5", "group": "NH(Si), which leaves", "length_ang": 1.661, "bond_order": 0.87, "charge": -1.23, "hydrogen_bonds_accepted": 0}, {"atoms": "Si2–F1", "group": "F", "length_ang": 1.6, "bond_order": 0.64, "charge": -0.57, "hydrogen_bonds_accepted": 0, "angle_from_the_leaving_atom": 115}, {"atoms": "Si2–F3", "group": "F", "length_ang": 1.59, "bond_order": 0.66, "charge": -0.57, "hydrogen_bonds_accepted": 0, "angle_from_the_leaving_atom": 111}, {"atoms": "Si2–F4", "group": "F", "length_ang": 1.593, "bond_order": 0.65, "charge": -0.57, "hydrogen_bonds_accepted": 0, "angle_from_the_leaving_atom": 114}]}, {"point": "saddle 1", "what": "Between the two ends of its descents, Si2–O7 forms.", "unstable_mode_per_cm": "32i", "that_mode_mostly_changes": ["Si2–O7"], "free_energy_at_25_C_kJ_per_mol": {"ωB97M-V": 53.5, "PBE0-D3(BJ)": 53.1, "r²SCAN-D4": 52.3, "LC-ωPBE-D3(BJ)": 56.6, "CCSD(T)": 54.5, "ωB97M-V in C-PCM": 58.4}, "energy_without_thermal_terms_by_ωB97M-V_kJ_per_mol": 0.4, "centre": "Si2", "centre's_charge": 2.08, "centre's_neighbours": [{"atoms": "Si2–N5", "group": "NH(Si), which leaves", "length_ang": 1.69, "bond_order": 0.8, "charge": -1.2, "hydrogen_bonds_accepted": 1}, {"atoms": "Si2–F1", "group": "F", "length_ang": 1.593, "bond_order": 0.65, "charge": -0.57, "hydrogen_bonds_accepted": 0, "angle_from_the_leaving_atom": 108}, {"atoms": "Si2–F3", "group": "F", "length_ang": 1.588, "bond_order": 0.66, "charge": -0.56, "hydrogen_bonds_accepted": 0, "angle_from_the_leaving_atom": 114}, {"atoms": "Si2–F4", "group": "F", "length_ang": 1.588, "bond_order": 0.66, "charge": -0.56, "hydrogen_bonds_accepted": 0, "angle_from_the_leaving_atom": 116}, {"atoms": "Si2–O7", "group": "OH₂", "length_ang": 2.987, "bond_order": 0.05, "charge": -0.8, "hydrogen_bonds_accepted": 0, "angle_from_the_leaving_atom": 70}]}, {"point": "intermediate 1", "what": "an adduct", "molecules": "Si₂H₆NOF₃ + H₃O⁺ + H₂O", "free_energy_at_25_C_kJ_per_mol": {"ωB97M-V": 49.0, "PBE0-D3(BJ)": 49.6, "r²SCAN-D4": 46.7, "LC-ωPBE-D3(BJ)": 49.9, "CCSD(T)": 54.7, "ωB97M-V in C-PCM": 62.5}, "energy_without_thermal_terms_by_ωB97M-V_kJ_per_mol": -20.2, "centre": "Si2", "centre's_charge": 2.0, "centre's_neighbours": [{"atoms": "Si2–N5", "group": "NH(Si), which leaves", "length_ang": 1.731, "bond_order": 0.74, "charge": -1.17, "hydrogen_bonds_accepted": 1}, {"atoms": "Si2–F1", "group": "F", "length_ang": 1.618, "bond_order": 0.62, "charge": -0.59, "hydrogen_bonds_accepted": 0, "angle_from_the_leaving_atom": 120}, {"atoms": "Si2–F3", "group": "F", "length_ang": 1.616, "bond_order": 0.62, "charge": -0.58, "hydrogen_bonds_accepted": 0, "angle_from_the_leaving_atom": 124}, {"atoms": "Si2–F4", "group": "F", "length_ang": 1.659, "bond_order": 0.55, "charge": -0.61, "hydrogen_bonds_accepted": 0, "angle_from_the_leaving_atom": 95}, {"atoms": "Si2–O9", "group": "OH₂", "length_ang": 1.949, "bond_order": 0.37, "charge": -0.69, "hydrogen_bonds_accepted": 0, "angle_from_the_leaving_atom": 87}]}, {"point": "saddle 2", "what": "Between the two ends of its descents, H18 moves from O8 to N5.", "unstable_mode_per_cm": "867i", "that_mode_mostly_changes": ["N5–H18", "O8–H18"], "free_energy_at_25_C_kJ_per_mol": {"ωB97M-V": 49.4, "PBE0-D3(BJ)": 45.6, "r²SCAN-D4": 41.1, "LC-ωPBE-D3(BJ)": 46.9, "CCSD(T)": 55.6, "ωB97M-V in C-PCM": 55.5}, "energy_without_thermal_terms_by_ωB97M-V_kJ_per_mol": -12.8, "centre": "Si2", "centre's_charge": 2.02, "centre's_neighbours": [{"atoms": "Si2–N5", "group": "NH(Si), which leaves", "length_ang": 1.77, "bond_order": 0.66, "charge": -1.09, "hydrogen_bonds_accepted": 1}, {"atoms": "Si2–F1", "group": "F", "length_ang": 1.615, "bond_order": 0.62, "charge": -0.58, "hydrogen_bonds_accepted": 0, "angle_from_the_leaving_atom": 117}, {"atoms": "Si2–F3", "group": "F", "length_ang": 1.613, "bond_order": 0.63, "charge": -0.58, "hydrogen_bonds_accepted": 0, "angle_from_the_leaving_atom": 120}, {"atoms": "Si2–F4", "group": "F", "length_ang": 1.657, "bond_order": 0.56, "charge": -0.61, "hydrogen_bonds_accepted": 0, "angle_from_the_leaving_atom": 94}, {"atoms": "Si2–O9", "group": "OH₂", "length_ang": 1.896, "bond_order": 0.4, "charge": -0.69, "hydrogen_bonds_accepted": 0, "angle_from_the_leaving_atom": 91}], "other_changing_bonds": [{"atoms": "N5–H18", "length_ang": 1.342, "bond_order": 0.38}, {"atoms": "O8–H18", "length_ang": 1.191, "bond_order": 0.45}]}, {"point": "intermediate 2", "what": "an adduct", "molecules": "Si₂H₇NOF₃⁺ + 2 H₂O", "free_energy_at_25_C_kJ_per_mol": {"ωB97M-V": 7.1, "PBE0-D3(BJ)": 6.9, "r²SCAN-D4": 0.8, "LC-ωPBE-D3(BJ)": 2.9, "CCSD(T)": 11.2, "ωB97M-V in C-PCM": 6.6}, "energy_without_thermal_terms_by_ωB97M-V_kJ_per_mol": -53.3, "centre": "Si2", "centre's_charge": 2.04, "centre's_neighbours": [{"atoms": "Si2–N5", "group": "NH₂(Si), which leaves", "length_ang": 1.944, "bond_order": 0.47, "charge": -0.95, "hydrogen_bonds_accepted": 0}, {"atoms": "Si2–F1", "group": "F", "length_ang": 1.618, "bond_order": 0.62, "charge": -0.58, "hydrogen_bonds_accepted": 0, "angle_from_the_leaving_atom": 88}, {"atoms": "Si2–F3", "group": "F", "length_ang": 1.65, "bond_order": 0.58, "charge": -0.61, "hydrogen_bonds_accepted": 0, "angle_from_the_leaving_atom": 179}, {"atoms": "Si2–F4", "group": "F", "length_ang": 1.623, "bond_order": 0.6, "charge": -0.58, "hydrogen_bonds_accepted": 0, "angle_from_the_leaving_atom": 87}, {"atoms": "Si2–O8", "group": "OH₂", "length_ang": 1.689, "bond_order": 0.62, "charge": -0.75, "hydrogen_bonds_accepted": 0, "angle_from_the_leaving_atom": 89}]}, {"point": "saddle 3", "what": "Between the two ends of its descents, Si2–O9 forms.", "unstable_mode_per_cm": "61i", "that_mode_mostly_changes": ["Si2–O9"], "free_energy_at_25_C_kJ_per_mol": {"ωB97M-V": 22.7, "PBE0-D3(BJ)": 28.2, "r²SCAN-D4": 21.9, "LC-ωPBE-D3(BJ)": 23.1, "CCSD(T)": 24.7, "ωB97M-V in C-PCM": 17.6}, "energy_without_thermal_terms_by_ωB97M-V_kJ_per_mol": -36.4, "centre": "Si2", "centre's_charge": 2.03, "centre's_neighbours": [{"atoms": "Si2–N5", "group": "NH₂(Si), which leaves", "length_ang": 1.887, "bond_order": 0.52, "charge": -0.94, "hydrogen_bonds_accepted": 0}, {"atoms": "Si2–F1", "group": "F", "length_ang": 1.618, "bond_order": 0.61, "charge": -0.59, "hydrogen_bonds_accepted": 0, "angle_from_the_leaving_atom": 89}, {"atoms": "Si2–F3", "group": "F", "length_ang": 1.609, "bond_order": 0.62, "charge": -0.58, "hydrogen_bonds_accepted": 0, "angle_from_the_leaving_atom": 95}, {"atoms": "Si2–F4", "group": "F", "length_ang": 1.624, "bond_order": 0.59, "charge": -0.58, "hydrogen_bonds_accepted": 0, "angle_from_the_leaving_atom": 89}, {"atoms": "Si2–O8", "group": "OH₂", "length_ang": 1.787, "bond_order": 0.51, "charge": -0.7, "hydrogen_bonds_accepted": 0, "angle_from_the_leaving_atom": 168}, {"atoms": "Si2–O9", "group": "OH₂", "length_ang": 3.041, "bond_order": 0.04, "charge": -0.78, "hydrogen_bonds_accepted": 1, "angle_from_the_leaving_atom": 65}]}, {"point": "intermediate 3", "what": "an adduct", "molecules": "Si₂H₉NO₂F₃⁺ + H₂O", "free_energy_at_25_C_kJ_per_mol": {"ωB97M-V": -6.0, "PBE0-D3(BJ)": 4.9, "r²SCAN-D4": -3.5, "LC-ωPBE-D3(BJ)": -4.8, "CCSD(T)": 0.1, "ωB97M-V in C-PCM": -5.7}, "energy_without_thermal_terms_by_ωB97M-V_kJ_per_mol": -85.4, "centre": "Si2", "centre's_charge": 1.96, "centre's_neighbours": [{"atoms": "Si2–N5", "group": "NH₂(Si), which leaves", "length_ang": 1.904, "bond_order": 0.49, "charge": -0.93, "hydrogen_bonds_accepted": 0}, {"atoms": "Si2–F1", "group": "F", "length_ang": 1.65, "bond_order": 0.56, "charge": -0.62, "hydrogen_bonds_accepted": 0, "angle_from_the_leaving_atom": 92}, {"atoms": "Si2–F3", "group": "F", "length_ang": 1.659, "bond_order": 0.55, "charge": -0.62, "hydrogen_bonds_accepted": 0, "angle_from_the_leaving_atom": 91}, {"atoms": "Si2–F4", "group": "F", "length_ang": 1.659, "bond_order": 0.53, "charge": -0.61, "hydrogen_bonds_accepted": 0, "angle_from_the_leaving_atom": 92}, {"atoms": "Si2–O7", "group": "OH₂", "length_ang": 1.868, "bond_order": 0.43, "charge": -0.67, "hydrogen_bonds_accepted": 0, "angle_from_the_leaving_atom": 176}, {"atoms": "Si2–O9", "group": "OH₂", "length_ang": 1.899, "bond_order": 0.4, "charge": -0.68, "hydrogen_bonds_accepted": 0, "angle_from_the_leaving_atom": 88}]}, {"point": "saddle 4", "what": "Between the two ends of its descents, Si2–O7 breaks and H19 moves from O9 to O8.", "unstable_mode_per_cm": "42i", "that_mode_mostly_changes": ["Si2–O7"], "free_energy_at_25_C_kJ_per_mol": {"ωB97M-V": 31.5, "PBE0-D3(BJ)": 38.2, "r²SCAN-D4": 28.4, "LC-ωPBE-D3(BJ)": 33.7, "CCSD(T)": 39.5, "ωB97M-V in C-PCM": 34.8}, "energy_without_thermal_terms_by_ωB97M-V_kJ_per_mol": -43.3, "centre": "Si2", "centre's_charge": 1.99, "centre's_neighbours": [{"atoms": "Si2–N5", "group": "NH₂(Si), which leaves", "length_ang": 1.923, "bond_order": 0.49, "charge": -0.93, "hydrogen_bonds_accepted": 0}, {"atoms": "Si2–F1", "group": "F", "length_ang": 1.624, "bond_order": 0.6, "charge": -0.6, "hydrogen_bonds_accepted": 0, "angle_from_the_leaving_atom": 94}, {"atoms": "Si2–F3", "group": "F", "length_ang": 1.644, "bond_order": 0.57, "charge": -0.61, "hydrogen_bonds_accepted": 0, "angle_from_the_leaving_atom": 87}, {"atoms": "Si2–F4", "group": "F", "length_ang": 1.656, "bond_order": 0.55, "charge": -0.6, "hydrogen_bonds_accepted": 0, "angle_from_the_leaving_atom": 87}, {"atoms": "Si2–O7", "group": "OH₂", "length_ang": 2.631, "bond_order": 0.11, "charge": -0.7, "hydrogen_bonds_accepted": 1, "angle_from_the_leaving_atom": 81}, {"atoms": "Si2–O9", "group": "OH", "length_ang": 1.718, "bond_order": 0.62, "charge": -0.82, "hydrogen_bonds_accepted": 1, "angle_from_the_leaving_atom": 164}], "other_changing_bonds": [{"atoms": "O8–H19", "length_ang": 1.068, "bond_order": 0.58}, {"atoms": "O9–H19", "length_ang": 1.425, "bond_order": 0.24}]}, {"point": "intermediate 4", "what": "an adduct", "molecules": "Si₂H₆NOF₃ + H₃O⁺ + H₂O", "free_energy_at_25_C_kJ_per_mol": {"ωB97M-V": 5.0, "PBE0-D3(BJ)": 4.9, "r²SCAN-D4": 2.6, "LC-ωPBE-D3(BJ)": 2.3, "CCSD(T)": 10.0, "ωB97M-V in C-PCM": 16.7}, "energy_without_thermal_terms_by_ωB97M-V_kJ_per_mol": -65.6, "centre": "Si2", "centre's_charge": 2.02, "centre's_neighbours": [{"atoms": "Si2–N5", "group": "NH₂(Si), which leaves", "length_ang": 1.944, "bond_order": 0.46, "charge": -0.95, "hydrogen_bonds_accepted": 0}, {"atoms": "Si2–F1", "group": "F", "length_ang": 1.664, "bond_order": 0.57, "charge": -0.62, "hydrogen_bonds_accepted": 0, "angle_from_the_leaving_atom": 178}, {"atoms": "Si2–F3", "group": "F", "length_ang": 1.625, "bond_order": 0.61, "charge": -0.59, "hydrogen_bonds_accepted": 0, "angle_from_the_leaving_atom": 88}, {"atoms": "Si2–F4", "group": "F", "length_ang": 1.629, "bond_order": 0.59, "charge": -0.59, "hydrogen_bonds_accepted": 0, "angle_from_the_leaving_atom": 87}, {"atoms": "Si2–O9", "group": "OH", "length_ang": 1.668, "bond_order": 0.68, "charge": -0.85, "hydrogen_bonds_accepted": 1, "angle_from_the_leaving_atom": 88}]}, {"point": "saddle 5", "what": "Between the two ends of its descents, Si2–N5 breaks, H18 moves from O8 to O9 and H19 moves from O9 to N5.", "unstable_mode_per_cm": "93i", "that_mode_mostly_changes": ["N5–H19", "Si2–N5"], "free_energy_at_25_C_kJ_per_mol": {"ωB97M-V": 26.2, "PBE0-D3(BJ)": 28.5, "r²SCAN-D4": 22.1, "LC-ωPBE-D3(BJ)": 31.7, "CCSD(T)": 27.2, "ωB97M-V in C-PCM": 29.0}, "energy_without_thermal_terms_by_ωB97M-V_kJ_per_mol": -26.4, "centre": "Si2", "centre's_charge": 2.13, "centre's_neighbours": [{"atoms": "Si2–N5", "group": "NH₂(Si), which leaves", "length_ang": 3.015, "bond_order": 0.06, "charge": -1.02, "hydrogen_bonds_accepted": 0}, {"atoms": "Si2–F1", "group": "F", "length_ang": 1.59, "bond_order": 0.65, "charge": -0.56, "hydrogen_bonds_accepted": 0, "angle_from_the_leaving_atom": 175}, {"atoms": "Si2–F3", "group": "F", "length_ang": 1.582, "bond_order": 0.66, "charge": -0.56, "hydrogen_bonds_accepted": 0, "angle_from_the_leaving_atom": 79}, {"atoms": "Si2–F4", "group": "F", "length_ang": 1.581, "bond_order": 0.67, "charge": -0.56, "hydrogen_bonds_accepted": 0, "angle_from_the_leaving_atom": 75}, {"atoms": "Si2–O9", "group": "OH", "length_ang": 1.61, "bond_order": 0.77, "charge": -0.86, "hydrogen_bonds_accepted": 1, "angle_from_the_leaving_atom": 70}], "other_changing_bonds": [{"atoms": "N5–H19", "length_ang": 2.184, "bond_order": 0.03}], "other_imaginary_modes_counted_as_real_per_cm": ["28i", "17i"]}, {"point": "the products' complex", "molecules": "SiHOF₃ + SiH₆N⁺ + 2 H₂O", "free_energy_at_25_C_kJ_per_mol": {"ωB97M-V": -38.7, "PBE0-D3(BJ)": -40.0, "r²SCAN-D4": -41.6, "LC-ωPBE-D3(BJ)": -38.2, "CCSD(T)": -41.2, "ωB97M-V in C-PCM": -50.5}, "energy_without_thermal_terms_by_ωB97M-V_kJ_per_mol": -93.9, "centre": "Si2", "centre's_charge": 2.13, "centre's_neighbours": [{"atoms": "Si2–N5", "group": "NH₃(Si), which leaves", "length_ang": 4.175, "bond_order": 0, "charge": -0.78, "hydrogen_bonds_accepted": 0}, {"atoms": "Si2–F1", "group": "F", "length_ang": 1.587, "bond_order": 0.66, "charge": -0.57, "hydrogen_bonds_accepted": 0}, {"atoms": "Si2–F3", "group": "F", "length_ang": 1.59, "bond_order": 0.66, "charge": -0.57, "hydrogen_bonds_accepted": 0}, {"atoms": "Si2–F4", "group": "F", "length_ang": 1.591, "bond_order": 0.65, "charge": -0.57, "hydrogen_bonds_accepted": 0}, {"atoms": "Si2–O9", "group": "OH", "length_ang": 1.579, "bond_order": 0.86, "charge": -0.94, "hydrogen_bonds_accepted": 1}], "imaginary_modes_counted_as_real_per_cm": ["32i"]}], "barrier": {"at_25_C_kJ_per_mol": {"ωB97M-V": 53.5, "PBE0-D3(BJ)": 53.1, "r²SCAN-D4": 52.3, "LC-ωPBE-D3(BJ)": 56.6, "CCSD(T)": 55.6, "ωB97M-V in C-PCM": 62.5}, "range_over_the_methods_kJ_per_mol": 10.2, "that_range_as_percent_of_ωB97M-V's_barrier": 19, "by_ωB97M-V_it_runs": "from the separate reactants to saddle 1", "its_parts_by_ωB97M-V_kJ_per_mol": {"energy_in_a_vacuum": 7.4, "the_continuum": -6.9, "zero_point_energy": 6.9, "thermal_enthalpy": 0.9, "minus_T_times_entropy": 45.3}, "the_same_rise_by_the_structures'_B3LYP-D4_kJ_per_mol": 49.3}, "rates": [{"celsius": 25, "barrier_by_ωB97M-V_kJ_per_mol": 53.5, "log10_of_the_rate_per_second_with_1_mol_per_L_of_etchant": {"ωB97M-V": 3.4, "PBE0-D3(BJ)": 3.5, "r²SCAN-D4": 3.6, "LC-ωPBE-D3(BJ)": 2.9, "CCSD(T)": 3.0, "ωB97M-V in C-PCM": 1.8}, "log10_of_the_dilute_rate_constant_from_the_separate_reactants_by_ωB97M-V_L_per_mol_s": 3.4}, {"celsius": 80, "barrier_by_ωB97M-V_kJ_per_mol": 62.2, "log10_of_the_rate_per_second_with_1_mol_per_L_of_etchant": {"ωB97M-V": 3.7, "PBE0-D3(BJ)": 3.7, "r²SCAN-D4": 3.9, "LC-ωPBE-D3(BJ)": 3.2, "CCSD(T)": 3.1, "ωB97M-V in C-PCM": 2.1}}, {"celsius": 160, "barrier_by_ωB97M-V_kJ_per_mol": 75.2, "log10_of_the_rate_per_second_with_1_mol_per_L_of_etchant": {"ωB97M-V": 3.9, "PBE0-D3(BJ)": 4.0, "r²SCAN-D4": 4.1, "LC-ωPBE-D3(BJ)": 3.6, "CCSD(T)": 3.1, "ωB97M-V in C-PCM": 2.5}}], "another_path": {"mechanism": "associative: the centre takes a new group, and the bond breaks afterwards", "points": ["the reactants' complex", "saddle 1", "intermediate 1", "saddle 2", "intermediate 2", {"point": "saddle 6", "what": "Between the two ends of its descents, H18 moves from O8 to O9.", "unstable_mode_per_cm": "126i", "that_mode_mostly_changes": ["O8–H18"], "free_energy_at_25_C_kJ_per_mol": {"ωB97M-V": 30.5, "PBE0-D3(BJ)": 37.6, "r²SCAN-D4": 31.0, "LC-ωPBE-D3(BJ)": 32.6, "CCSD(T)": 33.4, "ωB97M-V in C-PCM": 36.7}, "energy_without_thermal_terms_by_ωB97M-V_kJ_per_mol": -35.2, "centre": "Si2", "centre's_charge": 2.0, "centre's_neighbours": [{"atoms": "Si2–N5", "group": "NH₂(Si), which leaves", "length_ang": 1.96, "bond_order": 0.45, "charge": -0.94, "hydrogen_bonds_accepted": 0}, {"atoms": "Si2–F1", "group": "F", "length_ang": 1.622, "bond_order": 0.61, "charge": -0.59, "hydrogen_bonds_accepted": 0, "angle_from_the_leaving_atom": 88}, {"atoms": "Si2–F3", "group": "F", "length_ang": 1.722, "bond_order": 0.48, "charge": -0.57, "hydrogen_bonds_accepted": 1, "angle_from_the_leaving_atom": 175}, {"atoms": "Si2–F4", "group": "F", "length_ang": 1.625, "bond_order": 0.6, "charge": -0.59, "hydrogen_bonds_accepted": 0, "angle_from_the_leaving_atom": 87}, {"atoms": "Si2–O8", "group": "OH", "length_ang": 1.626, "bond_order": 0.79, "charge": -0.93, "hydrogen_bonds_accepted": 0, "angle_from_the_leaving_atom": 94}], "other_changing_bonds": [{"atoms": "O8–H18", "length_ang": 2.475, "bond_order": 0}]}, "intermediate 4", "saddle 5", "the products' complex"], "barrier_at_25_C_kJ_per_mol": {"ωB97M-V": 53.5, "PBE0-D3(BJ)": 53.1, "r²SCAN-D4": 52.3, "LC-ωPBE-D3(BJ)": 56.6, "CCSD(T)": 55.6, "ωB97M-V in C-PCM": 62.5}}, "net_reaction": {"about": "That bond's reaction with the neutral reagent, between separate molecules in the continuum with no explicit water, each at 1 mol/L but for water, which is pure. Against eight measured equilibria, ωB97M-V's net reactions are 28 kJ/mol (109%) too favourable for the four in which HF replaces a borate's OH, and 6 (47%) off on average for the rest.", "smiles": "F[Si](F)(F)N[SiH3] + O >> N[SiH3] + O[Si](F)(F)F", "free_energy_at_25_C_kJ_per_mol": {"ωB97M-V": -30.4, "PBE0-D3(BJ)": -28.5, "r²SCAN-D4": -34.3, "LC-ωPBE-D3(BJ)": -26.5, "CCSD(T)": -30.7, "ωB97M-V in C-PCM": -35.9}, "energy_without_thermal_terms_by_ωB97M-V_kJ_per_mol": -14.7}, "other_saddles_or_held_points": {"about": "These are the structures' own B3LYP-D4 energies, with no thermal terms, above the reactants' complex. None is on the paths above.", "list": [{"between": ["the products' complex", "intermediate 2"], "is_a_saddle": false, "energy_kJ_per_mol": 19.9, "changing_bonds_ang": ["Si–N 3.42"]}, {"between": ["the reactants' complex", "intermediate 2"], "is_a_saddle": true, "energy_kJ_per_mol": 28.8, "changing_bonds_ang": ["Si–O 1.99", "N–H 1.26", "O–H 1.62", "O–H 1.26"]}]}, "starts_in_the_search": 9549, "series": ["Si–NHSiH₃, with NH₂ or F on the centre, in which what changes is the number of F groups on the centre", "Si–NHSiH₃, with OH or F on the centre, in which what changes is the number of F groups on the centre", "SiF–NHSiH₃, with F or NHSiH₃ on the centre, in which what changes is the number of NHSiH₃ groups on the centre", "SiF₃ bound to N, in which what changes is the group that leaves", "SiF₃ bound to SiH₃ through a bridge, in which what changes is the bridge", "SiF₃–NHSiH₃ with each etchant"], "structures_ang": {"the separate cluster": ["F -2.493 -0.786 0.443", "Si -0.960 -1.150 0.191", "F -0.866 -1.523 -1.352", "F -0.737 -2.488 1.025", "N 0.131 0.044 0.590", "Si 0.981 1.204 -0.412", "H 0.312 0.137 1.595", "H 0.671 2.580 0.040", "H 0.517 0.998 -1.800", "H 2.444 0.985 -0.320"], "the reactants' complex": ["F 0.210 -2.393 -0.983", "Si -0.711 -1.211 -1.545", "F 0.163 -0.480 -2.654", "F -1.885 -1.982 -2.297", "N -1.249 -0.139 -0.396", "Si -2.367 -0.378 0.925", "O 1.715 -1.174 1.455", "O 0.450 2.303 -0.444", "O 2.387 0.682 -0.102", "H -0.764 0.772 -0.410", "H -1.673 -0.205 2.224", "H -2.879 -1.762 0.802", "H -3.483 0.594 0.844", "H 2.090 -0.076 0.561", "H 0.997 -0.911 2.055", "H 1.358 -1.918 0.942", "H 0.505 2.798 -1.279", "H 0.343 2.972 0.252", "H 3.164 1.136 0.271", "H 1.629 1.372 -0.220"], "saddle 1": ["F 1.027 1.341 2.794", "Si 0.208 1.402 1.429", "F 1.225 1.951 0.341", "F -0.890 2.530 1.638", "N -0.384 -0.144 1.096", "Si -0.739 -1.424 2.275", "O -1.272 1.388 -1.165", "O 1.268 -1.285 -0.844", "O 0.560 -0.014 -2.880", "H -1.082 -0.074 0.337", "H -1.144 -2.610 1.492", "H 0.501 -1.680 3.037", "H -1.827 -1.017 3.195", "H -2.161 1.517 -1.528", "H 1.014 -0.761 -1.726", "H -0.759 0.964 -1.881", "H 2.216 -1.149 -0.656", "H 0.740 -0.881 -0.085", "H 0.238 -0.588 -3.596", "H 1.261 0.533 -3.274"], "intermediate 1": ["F -0.622 1.610 1.407", "Si 0.764 1.278 0.640", "F 1.633 2.569 0.203", "F 1.605 1.052 2.053", "N 1.057 -0.322 0.048", "Si 2.281 -1.394 0.749", "O -2.504 0.226 -1.249", "O -1.334 -1.616 0.075", "O -0.203 1.616 -1.018", "H 1.022 -0.393 -0.973", "H 2.360 -2.559 -0.163", "H 3.609 -0.746 0.839", "H 1.838 -1.833 2.089", "H -2.787 -0.012 -2.149", "H -3.274 0.648 -0.830", "H -1.920 -0.942 -0.444", "H -1.705 -1.723 0.972", "H -0.411 -1.170 0.159", "H -0.326 2.551 -1.258", "H -1.082 1.161 -1.151"], "saddle 2": ["F -0.706 1.635 1.366", "Si 0.664 1.343 0.562", "F 1.598 2.534 0.005", "F 1.542 1.183 1.958", "N 0.956 -0.324 0.043", "Si 2.290 -1.293 0.769", "O -2.576 0.208 -1.157", "O -1.213 -1.611 0.245", "O -0.393 1.656 -0.981", "H 0.995 -0.391 -0.982", "H 2.394 -2.497 -0.085", "H 3.556 -0.534 0.747", "H 1.892 -1.660 2.141", "H -2.849 -0.047 -2.055", "H -3.355 0.630 -0.756", "H -1.873 -1.039 -0.243", "H -1.523 -1.688 1.165", "H -0.184 -1.012 0.211", "H -1.252 1.138 -1.108", "H 0.035 1.767 -1.847"], "intermediate 2": ["F 0.237 0.688 -2.705", "Si 0.283 -0.368 -1.480", "F -0.643 -1.473 -2.283", "F 1.540 -1.389 -1.381", "N 1.380 0.910 -0.511", "Si 2.336 0.335 0.941", "O -0.665 1.156 1.786", "O -0.865 -0.275 -0.244", "O -3.008 -1.493 -0.156", "H 0.819 1.738 -0.262", "H 3.610 -0.170 0.397", "H 1.553 -0.727 1.596", "H 2.540 1.505 1.815", "H 2.053 1.276 -1.199", "H -0.850 0.663 2.602", "H -1.273 1.915 1.791", "H -0.819 0.333 0.614", "H -1.787 -0.832 -0.255", "H -2.882 -2.457 -0.123", "H -3.558 -1.334 -0.942"], "saddle 3": ["F 0.005 -1.270 0.792", "Si -0.499 0.012 -0.058", "F -1.711 -0.420 -1.024", "F -0.203 1.601 -0.214", "N 0.859 -0.320 -1.325", "Si 0.994 0.746 -2.803", "O -2.669 -1.268 2.767", "O -1.510 0.425 1.357", "O 2.330 0.520 0.936", "H 0.829 -1.312 -1.599", "H 1.735 1.946 -2.380", "H 1.737 -0.040 -3.807", "H -0.377 1.051 -3.250", "H 2.883 -0.083 1.457", "H -2.887 -2.069 2.261", "H -2.100 -1.573 3.494", "H -2.017 1.255 1.363", "H -1.993 -0.307 1.953", "H 2.863 1.324 0.842", "H 1.729 -0.219 -0.762"], "intermediate 3": ["F 1.693 -1.400 0.982", "Si 0.310 -0.738 0.374", "F -0.679 -1.872 1.075", "F 1.105 0.424 -0.503", "N 0.117 0.419 1.874", "Si 0.972 2.033 1.835", "O 0.423 -1.808 -1.152", "O -0.767 -0.255 -2.929", "O -1.264 0.041 -0.346", "H -0.884 0.582 2.052", "H 2.405 1.764 1.626", "H 0.729 2.640 3.160", "H 0.354 2.829 0.762", "H 0.078 -1.383 -1.992", "H 0.432 -0.105 2.703", "H 0.041 -2.703 -1.092", "H -1.454 -0.602 -3.522", "H -0.262 0.391 -3.451", "H -1.249 0.143 -1.341", "H -2.102 -0.399 -0.115"], "saddle 4": ["F 2.270 0.963 -0.743", "Si 0.765 0.622 -0.238", "F 0.755 1.224 1.292", "F 0.184 -0.253 -1.519", "N 1.255 -1.062 0.551", "Si 1.542 -2.498 -0.539", "O -1.599 -0.101 0.665", "O -2.125 2.434 0.585", "O -0.092 2.017 -0.757", "H 0.536 -1.315 1.243", "H 0.224 -2.985 -0.979", "H 2.406 -2.051 -1.645", "H 2.228 -3.502 0.301", "H 2.091 -0.890 1.127", "H -2.081 -0.681 0.052", "H -1.657 -0.540 1.530", "H -2.234 1.444 0.745", "H -2.883 2.744 0.056", "H -1.252 2.414 -0.031", "H -0.333 2.016 -1.698"], "intermediate 4": ["F -0.794 -1.061 -3.303", "Si -0.927 -0.577 -1.717", "F -1.437 -2.046 -1.246", "F -2.059 0.531 -2.099", "N -1.144 0.001 0.128", "Si -1.101 1.784 0.493", "O 0.880 -1.126 2.099", "O 2.380 -0.155 0.321", "O 0.684 -0.162 -1.610", "H -0.465 -0.493 0.734", "H -0.154 2.413 -0.445", "H -2.476 2.284 0.315", "H -0.647 1.923 1.892", "H 1.020 -2.073 2.260", "H -2.054 -0.363 0.442", "H 0.892 -0.702 2.973", "H 1.836 -0.544 1.121", "H 2.643 0.758 0.542", "H 1.191 -0.276 -2.431", "H 1.731 -0.117 -0.469"], "saddle 5": ["F 1.790 1.068 0.861", "Si 0.991 -0.093 0.123", "F 1.163 -1.376 1.032", "F 1.750 -0.335 -1.243", "N -0.693 -2.093 -1.377", "Si 0.033 -3.640 -1.000", "O 0.727 3.864 1.520", "O -1.419 2.779 0.936", "O -0.518 0.455 -0.003", "H -0.475 -1.744 -2.314", "H -0.338 -3.991 0.390", "H 1.501 -3.497 -1.129", "H -0.410 -4.742 -1.896", "H -0.498 3.273 1.197", "H -1.948 2.648 1.746", "H 1.428 3.205 1.372", "H -1.713 -2.090 -1.285", "H -1.176 1.874 0.583", "H -1.131 -0.170 -0.440", "H 0.936 4.605 0.926"], "the products' complex": ["F 3.471 -1.111 0.879", "Si 2.836 0.341 0.777", "F 3.559 1.231 1.878", "F 3.295 0.936 -0.625", "N -0.820 -1.492 -0.064", "Si -0.035 -1.224 -1.703", "O -2.753 0.546 0.265", "O -0.502 2.038 0.848", "O 1.269 0.247 0.946", "H -1.654 -0.871 0.070", "H -0.897 -1.930 -2.668", "H -0.024 0.234 -1.901", "H 1.314 -1.808 -1.600", "H -3.267 0.790 -0.522", "H -1.344 1.577 0.614", "H -3.403 0.482 0.983", "H -1.118 -2.463 0.099", "H 0.583 1.026 0.900", "H -0.156 -1.234 0.685", "H -0.352 2.684 0.140"], "saddle 6": ["F 0.006 0.553 -2.528", "Si 0.109 -0.380 -1.205", "F -0.925 -1.543 -1.945", "F 1.312 -1.474 -1.198", "N 1.395 0.907 -0.478", "Si 2.455 0.383 0.908", "O -0.326 1.560 1.940", "O -0.928 -0.219 0.037", "O -3.040 -2.134 -0.736", "H 0.889 1.764 -0.218", "H 3.623 -0.273 0.288", "H 1.684 -0.554 1.742", "H 2.854 1.594 1.650", "H 2.003 1.199 -1.256", "H -0.380 1.215 2.846", "H -0.885 2.353 1.939", "H -0.756 0.434 0.765", "H -3.044 -1.504 0.016", "H -2.206 -1.921 -1.286", "H -3.837 -1.960 -1.279"]}, "run_times": ["search by a learned potential (OrbMol-v2) plus a model of solvation, 2 runs (10 to 20 atoms): 163 to 1,008 s each on 16 vCPUs (AMD EPYC).", "convergence of saddles, with the descents to their ends, by B3LYP-D4 in C-PCM water, in PySCF, 10 runs (20 atoms): 180 to 737 s each on 8 vCPUs (AMD EPYC, Intel Xeon).", "relaxation of the lowest candidates by B3LYP-D4 in C-PCM water, in PySCF, 8 runs (20 atoms): 60 to 503 s each on 8 vCPUs (AMD EPYC, Intel Xeon).", "vibrations by B3LYP-D4 in C-PCM water, in PySCF, 12 runs (20 atoms): 271 to 443 s each on 16 vCPUs (AMD EPYC, Intel Xeon).", "def2-TZVPD single points in PySCF, in four functionals in SMD water, and in ωB97M-V also in C-PCM and a vacuum, 21 runs (3 to 20 atoms): 18 to 490 s each on 4 vCPUs (AMD EPYC, Intel Xeon).", "search by a learned potential (OrbMol-v2) plus a model of solvation, 4 runs (3 to 10 atoms): 10 to 213 s each on 4 vCPUs (AMD EPYC).", "relaxation of the lowest candidates by B3LYP-D4 in C-PCM water, in PySCF, 5 runs (3 to 10 atoms): 16 to 163 s each on 4 vCPUs (AMD EPYC, Intel Xeon).", "vibrations by B3LYP-D4 in C-PCM water, in PySCF, 5 runs (3 to 10 atoms): 7 to 110 s each on 4 vCPUs (AMD EPYC)."]}